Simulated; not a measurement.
{"subject": "a clean grain boundary", "material": "Mo (bcc)", "boundary": "Σ25 (430)[001] symmetric tilt boundary", "method": "Plane-wave PAW DFT in our DFT code, at 0 K, without vibrations or spin–orbit coupling. The cell is a periodic bicrystal of 80 atoms, with two equivalent boundaries about 13 Å apart. r²SCAN relaxed its atoms (to 0.01 eV/Å, from a shaken start in place of the program's test for saddles) and its third vector, with the other two held at r²SCAN's bulk lattice. The boundary's energy is the bicrystal's excess over the perfect crystal, on the same k-points in the plane. The work of separation is the energy to part one boundary into two faces in the same repeat, so it has no plastic work and no larger reconstruction. The faces are as the cut leaves them, and may keep part of the boundary. r²SCAN relaxed the faces on a coarser mesh, and their energy is on the bicrystal's. The values in PBEsol and RPBE are single points on r²SCAN's structures, scaled evenly to each method's own bulk volume. The bicrystal's mesh has 72 k-points, a Gaussian smearing of 0.15 eV is extrapolated to none, and the smooth cutoff's middle is 450 eV in r²SCAN, 450 eV in PBEsol and 450 eV in RPBE. The search for lower electronic states was on for these energies.", "search": "Potentials only proposed the structures. 1,224 trials, many with annealing, varied the grains' slide and the boundary's number of atoms, in repeats of up to 2 coincidence cells. Most ran on the learned potential NEP89, and the learned potential PET-MAD ranked the best. The first two searches, which were independent, ended on the same energy. r²SCAN relaxed 5 candidates, and this is the lowest that ended soundly, or the simplest within 0.003 J/m² plus 0.7% of it. The cut is the weakest that the potential found among 74 flat and wavy ones.", "lab_check": "This sort missed its lab check, of clean boundaries in metals. The median of three of our higher-energy boundaries stood for a polycrystal. The energies were measured hot, and ours are at 0 K. Works of separation are unchecked.", "our_tests": "These are of samples from all our crystals. Of 62 boundaries searched again, about three times as long and from other seeds, 4 fell by 3 to 5% in energy and no other by over 1%. In 30, grains 1.7 times as thick changed the energy by 1.3% on average (at most 6.5%), and the excess volume by 0.03 Å (10% of its mean). Relaxing 13 again, with no symmetry and the program's own tolerances and test for saddles, left 12 within 0.5%, while one grain of the other transformed. On six, VASP's r²SCAN was within 3% of our DFT code's in the work of separation, and in the energy within 4%, or 0.003 J/m² for a twin of 0.02.", "geometry": {"relation": "The upper grain is the lower one turned by 180° about the boundary's normal.", "disorientation_deg": 16.3, "lower_grain's_directions": {"x": "[001]", "y": "[3-40]"}, "r²SCAN_lattice_constants_A": [3.151, 3.151, 3.151], "in_series": ["symmetric tilt about [001], at 73.7° (the tilt angle, which is 0° on (100))"]}, "boundary_energy_J_m2": {"r²SCAN": 1.665, "PBEsol": 1.629, "RPBE": 1.5}, "work_of_separation_J_m2": {"r²SCAN": 4.78, "PBEsol": 5.04, "RPBE": 4.12}, "agreement": "The methods agree on the sign of the boundary's energy, and span 10% of r²SCAN's value. The methods agree on the sign of the work of separation, and span 19% of r²SCAN's value.", "r²SCAN_form": {"about": "A bond joins atoms within 3.8 Å. An atom is disturbed if its nearest shells, of twelve or more atoms, lie, as a root mean square, over a tenth of the shortest bond from their places in either grain. A hole's radius is the distance from its middle to the nearest nucleus. Counts are for one boundary.", "excess_volume_A3_per_A2": 0.16, "repeat_in_coincidence_cells": 1, "repeat's_area_A2": 49.6, "the_boundary's_plane_is": "no mirror or glide plane", "disturbed_atoms_per_nm2": 30.2, "net_bonds_missing_per_nm2": 0.0, "bonds_cut_in_separation_per_nm2": 58.4, "shortest_distances_A": {"bicrystal": {"Mo–Mo": 2.44}, "bulk": {"Mo–Mo": 2.73}}, "roomiest_hole's_radius_A": {"bicrystal": 2.03, "bulk": 1.76}}, "r²SCAN_sites": {"about": "The 12 most disturbed of the boundary's unlike sites, and then the bulk's.", "columns": ["element", "height_over_the_boundary_A", "in_each_repeat", "bonds", "shortest_bond_A", "mean_bond_A", "voronoi_volume_A3", "bader_charge_e"], "rows": [["Mo", 0.0, 1, 14, 2.48, 2.98, 15.8, -0.05], ["Mo", 0.0, 1, 16, 2.68, 3.11, 17.6, 0.09], ["Mo", 1.03, 2, 13, 2.44, 2.87, 15.3, -0.07], ["Mo", 1.39, 2, 15, 2.62, 3.07, 17.7, 0.06], ["Mo", 2.1, 2, 13, 2.48, 2.87, 15.4, -0.05], ["Mo", 0.0, 1, 14, 2.64, 2.93, 15.9, -0.02], ["Mo", 1.16, 2, 14, 2.62, 2.95, 16.2, -0.02], ["Mo", 1.1, 2, 14, 2.61, 2.9, 15.5, 0.01], ["Mo", 2.53, 2, 14, 2.61, 2.96, 16.5, 0.03], ["Mo", 3.06, 2, 14, 2.52, 2.93, 15.4, -0.03], ["Mo", 2.28, 2, 14, 2.61, 2.92, 15.7, 0.0], ["Mo", 3.77, 2, 14, 2.64, 2.93, 16.1, 0.01], ["Mo", "bulk", null, 14, 2.73, 2.91, 15.6, 0.0]]}, "r²SCAN_other_forms": [{"repeat_in_coincidence_cells": 2, "boundary_energy_J_m2": 1.797, "excess_volume_A3_per_A2": 0.19}, {"repeat_in_coincidence_cells": 1, "boundary_energy_J_m2": 1.803, "excess_volume_A3_per_A2": 0.16}], "r²SCAN_structure": {"about": "The relaxed bicrystal, in Cartesian Å. One boundary lies at z = 12.77, and the other at about 0.", "cell": [[3.151, 0.0, 0.0], [0.0, 15.754, 0.0], [0.0, 0.0, 25.53]], "atoms": ["Mo 0.00 5.15 0.00", "Mo 1.58 2.99 0.00", "Mo 0.00 0.76 0.00", "Mo 0.92 7.50 1.03", "Mo 2.44 9.75 1.10", "Mo 0.89 11.96 1.16", "Mo 2.56 14.11 1.39", "Mo 1.32 0.63 2.10", "Mo 2.91 2.86 2.28", "Mo 1.24 4.98 2.53", "Mo 2.61 7.22 3.06", "Mo 0.99 9.51 3.28", "Mo 2.61 11.71 3.48", "Mo 1.10 13.86 3.77", "Mo 2.77 0.30 4.20", "Mo 1.20 2.53 4.51", "Mo 2.72 4.69 4.81", "Mo 1.08 6.91 5.16", "Mo 2.64 9.17 5.44", "Mo 1.10 11.39 5.73", "Mo 2.72 13.56 6.03", "Mo 1.17 0.00 6.38", "Mo 2.72 2.19 6.73", "Mo 1.10 4.37 7.04", "Mo 2.64 6.58 7.32", "Mo 1.08 8.85 7.60", "Mo 2.72 11.06 7.96", "Mo 1.20 13.23 8.25", "Mo 2.77 15.45 8.57", "Mo 1.10 1.90 9.00", "Mo 2.61 4.04 9.29", "Mo 0.99 6.24 9.48", "Mo 2.61 8.53 9.71", "Mo 1.24 10.77 10.24", "Mo 2.91 12.90 10.49", "Mo 1.32 15.13 10.67", "Mo 2.56 1.64 11.38", "Mo 0.89 3.79 11.60", "Mo 2.44 6.00 11.67", "Mo 0.92 8.26 11.74", "Mo 0.00 10.60 12.77", "Mo 1.58 12.77 12.77", "Mo 0.00 15.00 12.77", "Mo 2.23 8.26 13.79", "Mo 0.71 6.00 13.86", "Mo 2.26 3.79 13.93", "Mo 0.59 1.64 14.15", "Mo 1.83 15.13 14.86", "Mo 0.25 12.90 15.04", "Mo 1.91 10.77 15.29", "Mo 0.54 8.53 15.82", "Mo 2.16 6.24 16.05", "Mo 0.54 4.04 16.24", "Mo 2.05 1.90 16.53", "Mo 0.38 15.45 16.96", "Mo 1.95 13.23 17.28", "Mo 0.43 11.06 17.57", "Mo 2.07 8.85 17.93", "Mo 0.51 6.58 18.21", "Mo 2.05 4.37 18.49", "Mo 0.43 2.19 18.80", "Mo 1.98 0.00 19.15", "Mo 0.43 13.56 19.50", "Mo 2.05 11.39 19.80", "Mo 0.51 9.17 20.09", "Mo 2.07 6.91 20.37", "Mo 0.43 4.69 20.72", "Mo 1.95 2.53 21.02", "Mo 0.38 0.30 21.33", "Mo 2.05 13.86 21.76", "Mo 0.54 11.71 22.05", "Mo 2.16 9.51 22.25", "Mo 0.54 7.22 22.47", "Mo 1.91 4.98 23.00", "Mo 0.25 2.86 23.26", "Mo 1.83 0.63 23.43", "Mo 0.59 14.11 24.14", "Mo 2.26 11.96 24.37", "Mo 0.71 9.75 24.43", "Mo 2.23 7.50 24.50"]}, "run_times": ["search for the boundary's low forms, on the learned potential NEP89 (in LAMMPS) and the learned potential PET-MAD, 2 runs: 311 to 400 s each on 16 vCPUs (AMD EPYC, Intel Xeon).", "r²SCAN relaxation of the bulk, in our DFT code (1 atoms): 12 s on 16 vCPUs (AMD EPYC).", "r²SCAN relaxation of one form of the boundary, with single points of it and of the perfect crystal, in our DFT code, 4 runs (80 to 88 atoms): 423 to 774 s each on 16 vCPUs (AMD EPYC).", "r²SCAN relaxation of one form of the boundary, with single points of it and of the perfect crystal, in our DFT code (162 atoms): 685 s on 32 vCPUs (AMD EPYC).", "r²SCAN single points of the bicrystal and the perfect crystal, in our DFT code, 2 runs (41 to 86 atoms): 1,992 to 2,247 s each on 16 vCPUs (AMD EPYC).", "search for the weakest cut, on the learned potential PET-MAD (80 atoms): 79 s on 16 vCPUs (AMD EPYC).", "r²SCAN relaxation and single point of the cleaved cell, in our DFT code (80 atoms): 1,533 s on 16 vCPUs (AMD EPYC).", "PBEsol relaxation of the bulk, in our DFT code (1 atoms): 13 s on 16 vCPUs (AMD EPYC).", "PBEsol single points of the bicrystal and the perfect crystal, in our DFT code (80 atoms): 1,233 s on 16 vCPUs (AMD EPYC).", "PBEsol single point of the cleaved cell, in our DFT code (80 atoms): 796 s on 16 vCPUs (AMD EPYC).", "RPBE relaxation of the bulk, in our DFT code (1 atoms): 13 s on 16 vCPUs (AMD EPYC).", "RPBE single points of the bicrystal and the perfect crystal, in our DFT code (80 atoms): 473 s on 16 vCPUs (Intel Xeon).", "RPBE single point of the cleaved cell, in our DFT code (80 atoms): 689 s on 16 vCPUs (AMD EPYC).", "r²SCAN single points of the bicrystal and the perfect crystal, in our DFT code (162 atoms): 2,066 s on 32 vCPUs (AMD EPYC)."]}